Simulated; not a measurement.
{"formula": "Ag2ZnSiS4", "space_group": "Pmn2_1", "property": "second-order optical susceptibility", "method": {"name": "r²SCAN perturbation theory to third order, for the electrons at low frequency with the ions held", "program": "The DFT code, with our own scripts for the figures over directions", "known_error": "In our tests on 17 crystals with gaps over 1.5 eV in r²SCAN, a main entry was typically 15% from the one measured with infrared light and at worst 3 times it, in NaNO₂, and small entries were far rougher."}, "notes": ["The response has local fields but no excitons, and keeps r²SCAN's own gap, which is about 1.9 eV on its k-mesh, though a mesh can miss the band edges.", "d is half of χ⁽²⁾, in Voigt's notation with x, y and z along a, b and c. Symmetry, and Kleinman's at low frequency, gives the entries that aren't listed, and all change sign in the inverted crystal.", "A powder's d is Kurtz and Perry's root mean square over orientations, which ignores phase matching. The largest d is a size, without its sign.", "The remaining notes are on the crystal's structure and ground state.", "r²SCAN puts Cu's and Ag's filled d levels too high, so such a compound's gap is typically 0.6 to 1.1 eV too narrow, and can close."], "values": {"powder_d_pm_per_V": 6.35, "largest_d_with_pump_and_harmonic_polarised_alike_pm_per_V": 14.2, "light_polarised_for_that_d": "along c", "d_pm_per_V": {"d33": 14.2, "d32": -5.97, "d31": -1.63}, "refractive_indices_for_light_polarised": {"along a": 2.349, "along b": 2.432, "along c": 2.45}, "miller_ratio_pm_per_V": 0.057}, "structure": {"cell": {"a": 7.321, "b": 7.045, "c": 6.444}, "sites": [["Ag", "4b", 0.2395, 0.1662, 0], ["Zn", "2a", 0, 0.3614, 0.4809], ["Si", "2a", 0, 0.6637, 0.9849], ["S", "2a", 0, 0.3909, 0.8452], ["S", "2a", 0, 0.6522, 0.3152], ["S", "4b", 0.2387, 0.8196, 0.8904]], "relaxed_in": "r²SCAN", "starting_structure": "a calculated one from the Open Quantum Materials Database"}, "ground_state": {"method": "r²SCAN", "program": "dft", "energy_above_hull_meV_per_atom": 14, "magnetic_order": "none"}, "notes_on_the_results": {"notes": ["Miller's ratio is the powder's d over the cube of the mean linear susceptibility. The run bounds its own numerical error at 0.02 pm/V in an entry of d.", "The remaining notes are on the crystal's structure and ground state.", "The crystal lies 14 meV per atom above another structure of this formula, one from the Materials Project in space group Pc."]}, "run_times": {"this_property": ["r²SCAN DFPT Raman tensors and χ⁽²⁾ with their ground state (16 atoms, 4×4×4 k-mesh, 180-point k-mesh for the density and further k-points of its own for the field's response): 5.8 min on 16 vCPUs (AMD EPYC)."]}}